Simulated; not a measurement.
{"reaction": "[In(CH₂N₅)(CH₃N₅)(OH)(H₂O)₃]⁺ ⇌ [In(CH₂N₅)₂(OH)(H₂O)₃] + H⁺", "what": "Loss of a proton from In(III) with 2 × 5-aminotetrazolate, at a net charge of +1", "ligand": {"name": "5-aminotetrazolate", "as_a_neutral_molecule": "CH₃N₅", "SMILES_without_its_movable_protons,_and_with_its_donors_numbered": "Nc1[n-:1][n:2][n:3][n:4]1"}, "about": "An equilibrium in water at 25 °C and infinite dilution, of the sort that decides what wet etches, cleans and polishes dissolve and keep in solution. A complex here has one central atom, and is given in its lowest form found, with whatever number of bound waters that has. Ions and ligands are crossed to fill series, so many of these species would really precipitate, polymerise or react further, or form too slowly to be seen, and none of that is considered.", "series": ["Loss of a proton from M(III) with 2 × 5-aminotetrazolate, at a net charge of +1", "Loss of a proton from In(III) with 2 × L, at a net charge of +1", "Loss of a proton from In(III) with n × 5-aminotetrazolate, at a net charge of +3 − n", "Loss of a proton from In(III) with 2 × 5-aminotetrazolate, at a net charge of q"], "method": {"solvent": "There are two models of the water, both inside a continuum. The fuller one gives each solute 12 explicit outer waters, beyond any that are bound to its centre. The other has no outer waters. The continuum has no hydrogen bonds, and hydrates small or highly charged ions too weakly, so without outer waters a reaction that neutralises charge is often too favourable by many powers of ten.", "structures": "The learned potential OrbMol-v2, with a cheap continuum and corrections from DFT, searched the number of bound waters, the donors, the protons' places, the shape and the conformation. The lowest forms were then relaxed in B3LYP-D4 by PySCF, in C-PCM water with SMD's radii, with def2-SVP on H to F, def2-TZVP on heavier atoms (less the main groups' f functions), and diffuse functions on N, chalcogens and halogens. They were ranked by their free energy in ωB97M-V, the main method, less 8 kJ/mol for each bound water, which is our estimate of its gain from outer waters. The lowest was given outer waters, as were any close second and any likely form with one or two more bound waters, which may last only among outer ones. The lowest of those was then taken, by that method and the potential's vibrations, or by DFT's own where those were in doubt. It's used in every method. The model with no outer waters uses the form from which that cluster was begun, which needn't be its own lowest. Except under its clusters, a species is described below as it is with no outer waters.", "outer_waters": "The learned potential searched about 250 arrangements of the outer waters on that form, and B3LYP-D4 relaxed the whole of the likeliest cluster in which the solute keeps its protons and ligands. Its vibrations are from one-sided differences of DFT's forces, less the potential's estimate of their anharmonic error. A solute X has the chemical potential of X(H₂O)₁₂, less that of (H₂O)₁₂ at a twelfth of the liquid's concentration. One minimum so stands for the liquid's many arrangements. Bound waters may come off as it relaxes, which leaves more than 12 outer ones, and those further ones are subtracted at water's own chemical potential. The solute's conformation isn't searched again among the waters, so it may keep an inner hydrogen bond that they would really open. A free ligand, or an ion with only water's ligands, usually has the mean of two or three independent searches. Any CCSD(T) value with outer waters is ωB97M-V's, plus what CCSD(T) changes in the reaction without them, in which each proton is for this counted as H₃O⁺ less H₂O. There is none if a species has another form among the waters.", "free_energies": "All methods share the terms for nuclear motion: a rigid rotor with B3LYP-D4's unscaled harmonic vibrations, from differences of its forces, with Grimme's free-rotor entropy for modes under about 100 cm⁻¹. Small imaginary wavenumbers, which waters' nearly free turns often give, count as real. The terms include the spin's multiplicity and the symmetry number, which for a complex and its clusters is that of its donors on the nearest ideal polyhedron, halved if it's chiral and its ligand isn't. A linear complex has the whole molecule's, if that is larger. Other forms, conformers and orbital degeneracy aren't counted. Solutes are at 1 mol/L, and water is the pure liquid.", "energies": "Final energies are single points by PySCF, in the def2-TZVPD basis with density fitting, in SMD's continuum of water at 25 °C, with SMD18's radii for Br and I and at least 2 Å for each metal. Elements past Kr have def2's scalar-relativistic core potentials, and there is no other relativity, no spin–orbit coupling and no counterpoise correction. The second continuum is C-PCM, with 1.2 times the van der Waals radii (1.32 Å for H, and at least 2.4 Å for metals) and no surface tensions. The values in a vacuum are on the same structures. There most ions with two or more negative charges don't bind their last electrons, which only the basis holds in.", "water": "With outer waters, a water molecule's chemical potential is the step from (H₂O)₁₂ to (H₂O)₁₃, by the means of about 16 searches of each. Without them, it's that of one molecule in the continuum, at 55.34 mol/L.", "protons": "With outer waters, the proton's chemical potential is calculated, as the step from (H₂O)₁₂ to H⁺(H₂O)₁₂. Without them it isn't calculated: its hydration free energy is −1112.5 kJ/mol, which Tissandier and colleagues derived from measurements (as given by Kelly, Cramer and Truhlar, J. Phys. Chem. B 111, 408).", "properties": "Charges, spins and Wiberg's bond orders are of ωB97M-V's orbitals in SMD, in intrinsic atomic orbitals that are built on the free atoms' Hartree–Fock orbitals. The frontier levels are that calculation's too, where the lowest empty one is often a diffuse state, and the dipole is about the centre of mass.", "tests": "Of 464 species that were searched again with twice the starts, 13 came out over 14 kJ/mol lower with outer waters, which is 2.5 powers of ten in a constant, and 13 as much higher. The largest fall was 25 kJ/mol. Of 925 searches of outer waters on ions that had several, 1 ended over 25 kJ/mol above their middle one, or the lower of two. Such a stray is left out, but wouldn't be noticed in a complex with a ligand, which nearly always has only one. In 189 reactions with no outer waters, ωB97M-V/def2-QZVPPD was 2.9 kJ/mol from the main method on average (4.2% of their free energies' mean size). In 189 reactions with no outer waters, ωB97M-V by Psi4 was 0.9 kJ/mol from the main method on average (1.3% of their free energies' mean size).", "runs": "The runs below include those on rival forms, whose warnings needn't apply to the forms that are used."}, "results": [{"model": "with 12 outer waters", "equation": "[In(CH₂N₅)(CH₃N₅)(OH)(H₂O)₃]⁺ ⇌ [In(CH₂N₅)₂(OH)(H₂O)₃] + H⁺", "known_error": "Against 183 pKa values of complexes and oxoacids that were measured, or follow from measured constants, ωB97M-V's values with 12 outer waters were 1.6 powers of ten off on average (26% of their mean size), with a mean error of −0.3. The other methods' average misses were: PBE0-D3(BJ) 2.2, r²SCAN-D4 2.6, CCSD(T) 2.1 (on 81). Between like-charged cases that differ only in the ion or the ligand, the 1548 changes were off by 55% of their measured mean size, and 90% of the 1221 of a power of ten or more had the right sign. Within one oxidation state, the 563 changes were off by 80% of their measured mean size, and 85% of the 362 of a power of ten or more had the right sign. The check of ωB97M-V, whose marks were 2 powers of ten, 50% and 85%, was missed. For the 50 with this case's charges, the mean error was −0.1, with a standard deviation of 2.5. For the 5 with this ion, the mean error was +0.8, with a standard deviation of 1.8. Too few have this ligand to give an error for those.", "scatter": "Independent searches of one solute's outer waters scatter by about 6 kJ/mol, which here is a standard deviation of about 1.4 in the value.", "pKa": {"ωB97M-V": 7.2, "PBE0-D3(BJ)": 6.5, "r²SCAN-D4": 6.3}, "agreement": "The 3 methods agree in sign, and span 0.9, or 13% of ωB97M-V's value. They share the structures and the model of the water, whose errors aren't in that spread."}, {"model": "with no outer waters", "equation": "[In(CH₂N₅)(CH₃N₅)(OH)(H₂O)₃]⁺ ⇌ [In(CH₂N₅)₂(OH)(H₂O)₃] + H⁺", "known_error": "Against 184 pKa values of complexes and oxoacids that were measured, or follow from measured constants, ωB97M-V's values with no outer waters were 3.7 powers of ten off on average (61% of their mean size), with a mean error of −1.6. The other methods' average misses were: PBE0-D3(BJ) 3.7, r²SCAN-D4 3.6, LC-ωPBE-D3(BJ) 3.8, CCSD(T) 4.3 (on 98). Between like-charged cases that differ only in the ion or the ligand, the 1583 changes were off by 91% of their measured mean size, and 87% of the 1256 of a power of ten or more had the right sign. Within one oxidation state, the 564 changes were off by 118% of their measured mean size, and 85% of the 363 of a power of ten or more had the right sign. The check of ωB97M-V, whose marks were 2 powers of ten, 50% and 85%, was missed. For the 50 with this case's charges, the mean error was −2.6, with a standard deviation of 3.1. For the 5 with this ion, the mean error was −3.0, with a standard deviation of 2.6. Too few have this ligand to give an error for those.", "pKa": {"ωB97M-V": 3.4, "PBE0-D3(BJ)": 6.2, "r²SCAN-D4": 5.1, "LC-ωPBE-D3(BJ)": 7.0}, "agreement": "The 4 methods agree in sign, and span 3.6, or 106% of ωB97M-V's value. They share the structures and the model of the water, whose errors aren't in that spread.", "in_another_continuum": {"ωB97M-V in C-PCM": 2.4}}], "free_energy's_parts_kJ_per_mol": {"ωB97M-V energy in a vacuum": 992.1, "ωB97M-V SMD solvation": 186.9, "the protons' cited hydration": -1112.5, "B3LYP-D4 nuclear motion, with spin and symmetry": -47.2, "total with no outer waters": 19.3, "ωB97M-V change to the model with outer waters": 21.7, "total with 12 outer waters": 41.0}, "species": [{"species": "[In(CH₂N₅)(CH₃N₅)(OH)(H₂O)₃]⁺", "spin": "singlet", "coordination_number": 6, "shape": "octahedral", "opposite_each_other": ["H₂O and H₂O", "H₂O and ring N (like atom 1) of CH₃N₅", "OH and ring N (like atom 1) of CH₂N₅"], "bonds_to_the_centre": [{"donor": "ring N (like atom 1) of CH₂N₅", "B3LYP-D4_lengths_Å": [2.2], "ωB97M-V_bond_orders": [0.41]}, {"donor": "ring N (like atom 1) of CH₃N₅", "B3LYP-D4_lengths_Å": [2.25], "ωB97M-V_bond_orders": [0.36]}, {"donor": "OH", "B3LYP-D4_lengths_Å": [2.064], "ωB97M-V_bond_orders": [0.56]}, {"donor": "H₂O", "B3LYP-D4_lengths_Å": [2.273, 2.297, 2.298], "ωB97M-V_bond_orders": [0.28, 0.26, 0.26]}], "ωB97M-V_charges_e": {"In": 1.54, "CH₂N₅": -0.59, "CH₃N₅": 0.23, "H₂O, on average": 0.13, "OH": -0.58}, "the_ligands'_movable_protons_are_on": {"ring N (like atom 1)": 1}, "most_positive_proton": {"on": "O", "ωB97M-V_charge_e": 0.436, "B3LYP-D4_bond_length_Å": 0.973}, "ωB97M-V_levels_eV": {"highest filled": -9.571, "lowest empty": 0.276}, "ωB97M-V_dipole_D": 15.87, "ωB97M-V_SMD_solvation_energy_kJ_per_mol": -384.2, "B3LYP-D4_zero_point_energy_kJ_per_mol": 542.5, "symmetry_number": 1, "searched": {"relaxations by the learned potential": 924, "constitutions ranked by DFT": 96, "forms that DFT began to relax": 15}, "other_forms": [{"form": "[In(CH₃N₅)₂(OH)₂(H₂O)₂]⁺", "spin": "singlet", "shape": "octahedral", "donors": {"ring N (like atom 1) of CH₃N₅": 2, "OH": 2, "H₂O": 2}, "the_ligands'_movable_protons_are_on": {"ring N (like atom 1)": 2}, "free_energy_above_it_with_no_outer_waters_kJ_per_mol": {"ωB97M-V": 0.7, "PBE0-D3(BJ)": -2.5, "r²SCAN-D4": -5.8, "LC-ωPBE-D3(BJ)": -5.7}}, {"form": "[In(CH₃N₅)₂(OH)₂(H₂O)]⁺", "spin": "singlet", "shape": "trigonal bipyramidal", "donors": {"ring N (like atom 1) of CH₃N₅": 2, "OH": 2, "H₂O": 1}, "the_ligands'_movable_protons_are_on": {"ring N (like atom 1)": 2}, "free_energy_above_it_with_no_outer_waters_kJ_per_mol": {"ωB97M-V": 12.1, "PBE0-D3(BJ)": 4.1, "r²SCAN-D4": 9.3, "LC-ωPBE-D3(BJ)": -0.3}}], "B3LYP-D4_harmonic_wavenumbers_cm⁻¹": "30 38 47 59 86 92 100 115 125 128 136 150 156 165 174 189 201 211 226 277 289 305 310 314 319 349 358 417 451 460 468 506 530 579 619 642 660 691 702 714 734 754 755 766 776 855 896 1047 1051 1065 1099 1135 1140 1146 1165 1188 1190 1329 1343 1467 1476 1487 1548 1561 1569 1591 1593 1611 1701 3245 3290 3454 3578 3581 3586 3635 3732 3778 3783 3804 3807", "B3LYP-D4_atoms_Å": "In 0.000 0.000 0.000; N 1.200 0.140 3.418; C 0.032 0.842 3.152; N -0.480 0.970 1.916; N -1.610 1.694 2.050; N -1.773 1.964 3.306; N -0.762 1.449 4.033; H 1.379 0.055 4.418; H 2.009 0.566 2.952; N 2.498 0.885 -2.442; C 2.740 1.301 -1.205; N 1.965 1.089 -0.123; N 2.564 1.685 0.933; N 3.647 2.249 0.572; N 3.785 2.031 -0.757; H 1.712 0.223 -2.560; H 3.191 1.020 -3.172; O 0.895 -1.651 1.281; O 0.373 -0.828 -1.854; O -1.239 1.778 -0.764; O -1.962 -1.172 0.225; H 4.590 2.389 -1.273; H 1.724 -2.014 0.927; H 1.117 -1.275 2.175; H -0.453 -1.035 -2.317; H -1.786 2.081 -0.009; H -1.860 1.560 -1.479; H -2.730 -0.637 0.491; H -2.229 -1.616 -0.598", "forms_compared_with_outer_waters": {"about": "Each is from its own search, and as DFT left it. Their free energies are by ωB97M-V and the learned potential's vibrations, and are unsure by about 10 kJ/mol. ", "forms": [{"form": "[In(CH₂N₅)(CH₃N₅)(OH)(H₂O)₃]⁺", "spin": "singlet", "shape": "octahedral", "donors": {"ring N (like atom 1) of CH₂N₅": 1, "ring N (like atom 1) of CH₃N₅": 1, "H₂O": 3, "OH": 1}, "the_ligands'_movable_protons_are_on": {"ring N (like atom 1)": 1}, "free_energy_kJ_per_mol": 0}, {"form": "[In(CH₃N₅)₂(OH)₂(H₂O)₂]⁺", "spin": "singlet", "shape": "octahedral", "donors": {"ring N (like atom 1) of CH₃N₅": 2, "OH": 2, "H₂O": 2}, "the_ligands'_movable_protons_are_on": {"ring N (like atom 1)": 2}, "free_energy_kJ_per_mol": 8}, {"form": "[In(CH₂N₅)(CH₃N₅)(OH)(H₂O)₄]⁺", "spin": "singlet", "shape": "capped trigonal prismatic", "donors": {"ring N (like atom 1) of CH₂N₅": 1, "ring N (like atom 1) of CH₃N₅": 1, "H₂O": 4, "OH": 1}, "the_ligands'_movable_protons_are_on": {"ring N (like atom 1)": 1}, "free_energy_kJ_per_mol": 34}]}, "its_clusters_with_outer_waters": [{"hydrogen_bonds_given_to_the_outer_waters": 6, "hydrogen_bonds_taken_from_them": 4, "ωB97M-V_charge_on_them_e": 0.22, "B3LYP-D4_bonds_to_the_centre_Å": {"ring N (like atom 1) of CH₂N₅": [2.25], "ring N (like atom 1) of CH₃N₅": [2.27], "OH": [2.112], "H₂O": [2.225, 2.228, 2.229]}, "ωB97M-V_chemical_potential_less_that_with_no_outer_waters_kJ_per_mol": -29.4}], "the_first_cluster's_B3LYP-D4_atoms_Å": "In 0.000 0.000 0.000; N 2.044 -0.731 2.921; C 0.862 -0.062 3.178; N 0.062 0.425 2.208; N -0.987 0.967 2.843; N -0.835 0.798 4.118; N 0.316 0.158 4.376; H 2.503 -1.056 3.771; H 2.683 -0.166 2.351; N 1.759 1.926 -2.447; C 2.306 1.919 -1.236; N 1.979 1.089 -0.224; N 2.754 1.420 0.829; N 3.524 2.388 0.522; N 3.279 2.723 -0.762; H 1.091 1.172 -2.657; H 2.116 2.538 -3.173; O 0.928 -1.935 0.600; O 0.007 -0.319 -2.088; O -1.004 1.959 -0.351; O -2.000 -0.912 0.344; H 3.654 3.618 -1.177; H 1.500 -2.400 -0.081; H 1.471 -1.817 1.416; H -0.837 0.006 -2.440; H -0.637 2.730 0.174; H -1.976 1.897 -0.193; H -2.717 -0.245 0.219; H -2.184 -1.692 -0.257; O -3.192 1.862 5.295; H -3.751 1.137 5.612; H -2.340 1.433 5.035; O -2.319 -3.074 -1.180; H -1.544 -3.075 -1.796; H -3.102 -3.072 -1.751; O 3.784 5.196 -1.719; H 4.432 5.721 -1.223; H 2.895 5.494 -1.395; O 1.406 3.742 3.246; H 1.305 2.891 3.699; H 2.380 3.855 3.133; O -2.389 5.018 1.784; H -2.344 5.604 2.554; H -2.755 4.164 2.128; O -3.252 2.530 2.532; H -2.406 2.011 2.498; H -3.537 2.397 3.461; O 1.237 5.707 -0.906; H 0.830 5.115 -0.224; H 1.000 6.606 -0.635; O 4.126 3.997 2.803; H 4.398 4.899 2.574; H 4.114 3.509 1.951; O 0.014 4.049 0.919; H -0.812 4.486 1.247; H 0.547 3.870 1.735; O -3.616 1.289 0.149; H -4.382 1.493 -0.407; H -3.768 1.726 1.021; O -0.035 -2.850 -2.692; H -0.005 -1.849 -2.528; H -0.094 -2.968 -3.651; O 2.239 -3.255 -1.278; H 2.964 -2.755 -1.683; H 1.490 -3.200 -1.924"}, {"species": "[In(CH₂N₅)₂(OH)(H₂O)₃]", "spin": "singlet", "coordination_number": 6, "shape": "distorted octahedral", "opposite_each_other": ["H₂O and H₂O", "H₂O and OH", "ring N (like atom 1) of CH₂N₅ and ring N (like atom 1) of CH₂N₅"], "bonds_to_the_centre": [{"donor": "ring N (like atom 1) of CH₂N₅", "B3LYP-D4_lengths_Å": [2.191, 2.22], "ωB97M-V_bond_orders": [0.43, 0.4]}, {"donor": "OH", "B3LYP-D4_lengths_Å": [2.077], "ωB97M-V_bond_orders": [0.55]}, {"donor": "H₂O", "B3LYP-D4_lengths_Å": [2.284, 2.304, 2.335], "ωB97M-V_bond_orders": [0.27, 0.26, 0.24]}], "ωB97M-V_charges_e": {"In": 1.52, "CH₂N₅, on average": -0.62, "OH": -0.61, "H₂O, on average": 0.11}, "most_positive_proton": {"on": "O", "ωB97M-V_charge_e": 0.433, "B3LYP-D4_bond_length_Å": 0.972}, "ωB97M-V_levels_eV": {"highest filled": -8.794, "lowest empty": 0.415}, "ωB97M-V_dipole_D": 5.58, "ωB97M-V_SMD_solvation_energy_kJ_per_mol": -197.3, "B3LYP-D4_zero_point_energy_kJ_per_mol": 510.5, "symmetry_number": 2, "searched": {"relaxations by the learned potential": 308, "constitutions ranked by DFT": 32, "forms that DFT began to relax": 9}, "other_forms": [{"form": "[In(CH₂N₅)(CH₃N₅)(OH)₂(H₂O)₂]", "spin": "singlet", "shape": "octahedral", "donors": {"ring N (like atom 1) of CH₃N₅": 1, "ring N (like atom 1) of CH₂N₅": 1, "OH": 2, "H₂O": 2}, "the_ligands'_movable_protons_are_on": {"ring N (like atom 1)": 1}, "free_energy_above_it_with_no_outer_waters_kJ_per_mol": {"ωB97M-V": -1.2, "PBE0-D3(BJ)": -3.6, "r²SCAN-D4": -6.6, "LC-ωPBE-D3(BJ)": -6.7}}, {"form": "[In(CH₂N₅)(CH₃N₅)(OH)₂(H₂O)]", "spin": "singlet", "shape": "trigonal bipyramidal", "donors": {"ring N (like atom 1) of CH₃N₅": 1, "ring N (like atom 1) of CH₂N₅": 1, "OH": 2, "H₂O": 1}, "the_ligands'_movable_protons_are_on": {"ring N (like atom 1)": 1}, "free_energy_above_it_with_no_outer_waters_kJ_per_mol": {"ωB97M-V": 4.1, "PBE0-D3(BJ)": -4.5, "r²SCAN-D4": 0.9, "LC-ωPBE-D3(BJ)": -7.2}}], "B3LYP-D4_harmonic_wavenumbers_cm⁻¹": "32 36 42 56 87 101 110 123 132 141 144 149 158 168 181 194 204 250 261 278 297 300 312 320 332 343 379 438 455 459 493 548 571 576 634 701 710 734 749 759 763 771 778 814 847 908 1048 1054 1105 1124 1136 1148 1162 1164 1190 1197 1325 1353 1472 1474 1548 1551 1575 1576 1598 1603 1628 3281 3407 3416 3491 3507 3586 3636 3777 3781 3786 3808", "B3LYP-D4_atoms_Å": "In 0.000 0.000 0.000; N 1.883 2.276 2.106; C 0.806 2.795 1.458; N 0.045 2.113 0.577; N -0.877 2.995 0.117; N -0.677 4.133 0.691; N 0.367 4.059 1.540; H 2.187 2.763 2.943; H 1.955 1.254 2.106; N 1.134 -2.425 -2.471; C -0.097 -2.685 -1.878; N -0.593 -1.958 -0.863; N -1.800 -2.484 -0.583; N -2.023 -3.462 -1.403; N -0.974 -3.624 -2.232; H 1.916 -2.577 -1.828; H 1.279 -2.983 -3.312; O 1.592 -0.492 1.239; O 1.274 0.304 -1.872; O -1.692 0.861 -1.358; O -1.730 -0.546 1.421; H 1.506 -1.398 1.569; H 1.314 -0.567 -2.352; H 0.880 0.937 -2.495; H -1.775 1.794 -1.042; H -2.556 0.445 -1.203; H -2.387 0.161 1.539; H -2.199 -1.283 0.967", "forms_compared_with_outer_waters": {"about": "Each is from its own search, and as DFT left it. Their free energies are by ωB97M-V and the learned potential's vibrations, and are unsure by about 10 kJ/mol. ", "forms": [{"form": "[In(CH₂N₅)₂(OH)(H₂O)₃]", "spin": "singlet", "shape": "octahedral", "donors": {"ring N (like atom 1) of CH₂N₅": 2, "OH": 1, "H₂O": 3}, "free_energy_kJ_per_mol": 0}, {"form": "[In(CH₂N₅)(CH₃N₅)(OH)₂(H₂O)₂]", "spin": "singlet", "shape": "octahedral", "donors": {"ring N (like atom 1) of CH₃N₅": 1, "ring N (like atom 1) of CH₂N₅": 1, "OH": 2, "H₂O": 2}, "the_ligands'_movable_protons_are_on": {"ring N (like atom 1)": 1}, "free_energy_kJ_per_mol": 10}]}, "its_clusters_with_outer_waters": [{"hydrogen_bonds_given_to_the_outer_waters": 4, "hydrogen_bonds_taken_from_them": 8, "ωB97M-V_charge_on_them_e": -0.12, "B3LYP-D4_bonds_to_the_centre_Å": {"ring N (like atom 1) of CH₂N₅": [2.226, 2.232], "OH": [2.105], "H₂O": [2.238, 2.249, 2.302]}, "ωB97M-V_chemical_potential_less_that_with_no_outer_waters_kJ_per_mol": -14.7}], "the_first_cluster's_B3LYP-D4_atoms_Å": "In 0.000 0.000 0.000; N 2.205 2.634 1.006; C 0.953 3.030 0.675; N -0.062 2.191 0.388; N -1.113 2.973 0.056; N -0.751 4.207 0.142; N 0.535 4.299 0.526; H 2.805 3.320 1.453; H 2.298 1.656 1.296; N 1.767 -2.405 -2.079; C 0.501 -2.771 -1.678; N -0.240 -2.071 -0.795; N -1.410 -2.728 -0.684; N -1.377 -3.753 -1.471; N -0.199 -3.823 -2.109; H 2.417 -2.315 -1.282; H 2.146 -3.034 -2.786; O 1.617 -0.230 1.328; O 1.465 0.405 -1.657; O -1.649 0.625 -1.480; O -1.600 -0.461 1.496; H 1.291 -0.429 2.219; H 1.686 -0.434 -2.122; H 1.081 1.038 -2.338; H -1.967 1.505 -1.200; H -2.449 0.027 -1.497; H -2.276 0.292 1.545; H -2.097 -1.266 1.272; O 0.269 2.029 -3.361; H 0.352 3.013 -3.248; H -0.631 1.806 -3.070; O 2.185 5.752 -1.194; H 2.085 6.713 -1.125; H 1.622 5.380 -0.469; O -3.235 1.579 1.534; H -2.732 2.186 0.954; H -4.021 1.292 1.004; O 0.480 4.740 -3.181; H 1.148 5.085 -2.545; H -0.367 5.114 -2.848; O -4.516 -2.446 -3.543; H -4.213 -3.372 -3.369; H -5.480 -2.504 -3.621; O 3.076 -2.230 0.496; H 3.979 -2.162 0.839; H 2.570 -1.435 0.860; O -3.425 -4.910 -2.955; H -2.773 -4.586 -2.280; H -3.986 -5.549 -2.490; O -5.299 0.599 0.041; H -4.789 -0.099 -0.439; H -5.950 0.121 0.575; O -1.775 5.845 -1.896; H -2.644 5.500 -2.151; H -1.533 5.344 -1.078; O -3.676 -1.100 -1.334; H -4.008 -1.554 -2.152; H -3.101 -1.759 -0.891; O 1.471 -4.376 1.203; H 0.580 -3.997 1.214; H 2.057 -3.619 0.966; O -0.855 -5.659 -4.196; H -0.445 -5.057 -3.534; H -1.804 -5.597 -3.976"}], "run_times": ["a search by a learned potential (OrbMol-v2, with a cheap continuum), with single points by B3LYP-D4 in C-PCM water in PySCF (32 atoms): 1,231 s on 16 vCPUs (AMD EPYC).", "relaxation of the likeliest forms by B3LYP-D4 in C-PCM water, in PySCF, 4 runs (26 to 32 atoms): 279 to 1,150 s each on 16 vCPUs (AMD EPYC, Intel Xeon).", "a search by a learned potential (OrbMol-v2, with a cheap continuum), with single points and forces by B3LYP-D4 in C-PCM water in PySCF, 3 runs (31 to 32 atoms): 1,328 to 1,598 s each on 16 vCPUs (AMD EPYC).", "a search by a learned potential (OrbMol-v2, with a cheap continuum), with single points by B3LYP-D4 in C-PCM water in PySCF (3 atoms): 18 s on 8 vCPUs (AMD EPYC).", "relaxation of the likeliest forms by B3LYP-D4 in C-PCM water, in PySCF (3 atoms): 17 s on 4 vCPUs (AMD EPYC).", "vibrations by B3LYP-D4 in C-PCM water, in PySCF (3 atoms): 5 s on 4 vCPUs (AMD EPYC).", "def2-TZVPD single points in PySCF, in four functionals in SMD water, and in ωB97M-V also in C-PCM and a vacuum (3 atoms): 11 s on 4 vCPUs (AMD EPYC).", "def2-TZVPD single points in PySCF, in four functionals in SMD water, and in ωB97M-V also in C-PCM and a vacuum, 14 runs (25 to 29 atoms): 770 to 1,498 s each on 8 vCPUs (AMD EPYC).", "vibrations by B3LYP-D4 in C-PCM water, in PySCF, 2 runs (29 atoms): 1,011 to 1,090 s each on 32 vCPUs (Intel Xeon).", "vibrations by B3LYP-D4 in C-PCM water, in PySCF, 4 runs (25 to 28 atoms): 1,066 to 2,288 s each on 16 vCPUs (AMD EPYC, Intel Xeon).", "a search for forms with more bound waters by a learned potential (OrbMol-v2, with a cheap continuum), with single points by B3LYP-D4 in C-PCM water in PySCF, 2 runs (31 to 32 atoms): 169 to 184 s each on 8 vCPUs (AMD EPYC).", "a search of outer waters by a learned potential (OrbMol-v2, with a cheap continuum), 5 runs (64 to 68 atoms): 1,320 to 1,937 s each on 32 vCPUs (AMD EPYC).", "relaxation with outer waters by B3LYP-D4 in C-PCM water, in PySCF, 5 runs (64 to 68 atoms): 1,150 to 2,043 s each on 32 vCPUs (AMD EPYC, Intel Xeon).", "def2-TZVPD single points in PySCF, in three functionals in SMD water, 4 runs (64 to 65 atoms): 1,205 to 1,345 s each on 32 vCPUs (AMD EPYC, Intel Xeon).", "def2-TZVPD single points in PySCF, in three functionals in SMD water (68 atoms): 1,154 s on 60 vCPUs (AMD EPYC).", "vibrations with outer waters by B3LYP-D4 in C-PCM water, in PySCF, 8 runs (64 to 65 atoms): 2,909 to 3,588 s each on 32 vCPUs (AMD EPYC)."]}